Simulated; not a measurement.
{"formula": "AcAl2", "space_group": "P6/mmm", "property": "relaxed structure and formation energy", "method": {"name": "r²SCAN", "program": "dft", "known_error": "On alloys and other crystals with few anions or none in our tests, it missed measured formation enthalpies by 0.05 eV per atom and volumes by 1.5% on average."}, "notes": ["A learned potential took the relaxation's first steps, and DFT finished it. No distortion of lower symmetry was looked for, except any that an order of spins or orbitals brings, so the crystal may be unstable against one.", "The values with spin–orbit coupling rest on a further run, with no atom moved. All the others leave it out.", "The hull is built from a list of measured and predicted phases of these elements, in the same method. Most of those were relaxed by a learned potential and then loosely by DFT, which in a few left the potential's cell as it was.", "The states at the Fermi level are averaged over about 0.1 eV.", "The formation energy is relative to fcc Ac and fcc Al.", "Actinium has no stable isotope, so this crystal is radioactive."], "values": {"formation_energy_eV_per_atom": -0.469, "energy_above_hull_meV_per_atom": 0, "cohesive_energy_eV_per_atom": 4.04, "band_gap_eV": 0.0, "states_at_fermi_level_per_eV_per_atom": 0.53, "unenhanced_sommerfeld_coefficient_mJ_per_K2_per_mol_of_atoms": 1.25, "density_g_per_cm3": 5.54, "volume_Å3_per_atom": 28.1, "magnetic_order": "none", "formation_energy_with_spin_orbit_eV_per_atom": -0.47, "band_gap_with_spin_orbit_eV": 0.0, "states_at_fermi_level_with_spin_orbit_per_eV_per_atom": 0.54, "dimensions_of_bonding": 3, "is_polar": false, "nearest_neighbours_Å": {"Al–Al": 2.61, "Ac–Al": 3.53}, "neighbours": {"Ac": "12 Al at 3.53 Å", "Al": "3 Al at 2.61 Å and 6 Ac at 3.53 Å"}, "lowest_mixture_of_other_formulas": [{"formula": "Ac2Al3", "space_group": "Cmcm", "share_of_atoms": 0.556, "formation_energy_eV_per_atom": -0.425, "structure_is_from": "Alexandria"}, {"formula": "AcAl3", "space_group": "P6_3/mmc", "share_of_atoms": 0.444, "formation_energy_eV_per_atom": -0.409, "structure_is_from": "the Materials Project"}], "energy_above_that_mixture_meV_per_atom": -51}, "structure": {"cell": {"a": 4.525, "c": 4.754}, "sites": [["Ac", "1a", 0, 0, 0], ["Al", "2d", "1/3", "2/3", 0.5]], "relaxed_in": "r²SCAN", "before_relaxation": {"source": "a guess, made by putting other elements into another crystal's structure, and relaxing or resizing it with learned potentials", "space_group": "P6/mmm", "cell": {"a": 4.539, "c": 4.646}, "sites": [["Ac", "1a", 0, 0, 0], ["Al", "2d", "1/3", "2/3", 0.5]]}}, "notes_on_the_results": {"notes": ["Learned potentials relaxed some other structures of this formula and put them higher, and DFT didn't calculate them. The nearest is in space group Fd-3m, and is estimated to lie about 85 meV per atom higher.", "The relaxed crystal is itself among the listed phases, one built by analogy with a form of NdGaAl.", "No lower state came from starting with parallel or opposed spins."]}, "run_times": {"relaxation_and_ground_state": ["The learned potential PET-MAD, first guess at the structure, which DFT may not use (3 atoms): 6 s on 4 vCPUs (AMD EPYC).", "r²SCAN single point, 8 runs: from 4 s (3 atoms, 8×8×8 k-mesh, light settings) to 15 s (6 atoms, 256 k-points, spin-polarised, light settings) on 4 vCPUs, summing to 72 s.", "r²SCAN relaxation (3 atoms, 8×8×8 k-mesh, 4 steps): 17 s on 4 vCPUs (Intel Xeon).", "r²SCAN relaxation (3 atoms, 3,150 k-points, 4 steps): 7 s on 16 vCPUs (AMD EPYC).", "r²SCAN single point with band energies (3 atoms, 648 k-points, bands at 228 k-points): 5 s on 4 vCPUs (AMD EPYC).", "r²SCAN single point with density of states (3 atoms, 2,028 k-points): 6 s on 4 vCPUs (AMD EPYC).", "r²SCAN+SOC single point with density of states (3 atoms, 2,028 k-points): 29 s on 16 vCPUs (Intel Xeon).", "Together these used 17 vCPU-minutes."]}}